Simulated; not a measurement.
{"title": "GeF₂ leaving (*Si)₂(*SiF)GeF, with its neighbour's F, on Si₀.₅Ge₀.₅(100)-(2×1), with one F on each dimer atom, at site 3", "sort": "elimination of a divalent product", "process": "chemical etching, by neutral molecules or atoms in a vacuum, with no ions, light or solvent", "equation": "(*Si)₂(*SiF)GeF → the surface without it + GeF₂(g)", "notation": "A star marks an atom that is bound to the rest of the solid, a dot a dangling bond, and (g) one molecule or atom in the gas.", "surface": "Si₀.₅Ge₀.₅(100)-(2×1), with one F on each dimer atom. It was made from the H-ended face, with F in place of each H.", "series": [{"series": "A surface atom takes its neighbour's end group and leaves with two (the atom's end groups: F; the atom's bonds to the solid: 3; the group that moves: F)", "what_changes": "the surface and its site", "here": "Si₀.₅Ge₀.₅(100)-(2×1), with one F on each dimer atom; site 3; (*Si)₂(*SiF)GeF"}, {"series": "A surface atom takes its neighbour's end group and leaves with two (the surface: Si₀.₅Ge₀.₅(100)-(2×1), with one X on each dimer atom; the site: atom 50, (*Si)₂(*SiX)GeX; the atom's end groups: X; the atom's bonds to the solid: 3; the group that moves: X)", "what_changes": "the halogen X", "here": "F"}], "method": {"slab": "The slab was cut from the bulk crystal, with 7 atomic layers and an H-capped back. The lowest 2 layers and their H are held. For this record DFT relaxed all but the 32 held atoms of the slab's 80 (Ge₂₈Si₂₈H₁₆F₈), in a periodic cell of 11.07 by 11.07 Å at 90° (1.22 nm²) that is 25 Å high.", "dft": "Plane-wave PAW DFT, with a cutoff of 570 eV (around which the plane waves fade out), a 2×2 mesh of k-points shifted from Γ by 0.5 and 0.5 of a step, Gaussian smearing of 0.01 eV and a dipole correction. Each gas is one molecule in a box, at the same cutoff. Structures were converged on r²SCAN+rVV10's own forces, to 0.03 eV/Å unless a doubt says otherwise, by our optimiser, in which a learned potential only chooses the next point. Each energy is then a single point with a search for lower electronic states, magnetic ones included. The values in HSE06-D3(BJ), rev-vdW-DF2 and RPBE are such single points on r²SCAN+rVV10's structures, and not those methods' own minima or saddles. RPBE has no dispersion term, so can put a state that dispersion binds, as it does a large adsorbed molecule, far too high.", "search": "Paths were searched with the potential PET-MAD (PET-MAD-S 1.6, learned from r²SCAN without spin), with D3(BJ) added. From 3 choices of reacting atoms it relaxed 99 poses with the bonds half made, tried to climb from 13 of them to saddles, and drove the bonds from 10 other starts, and found 3 paths, repeats included. The choices were of these sorts: directly; with the two other neighbours drawn together; with the giver drawn towards the vacancy. 3 of the lowest paths were then tried in DFT. The record gives the lowest, preferring those without side reactions. Each saddle has a negative curvature in DFT, and was followed down on both sides. A lower path, or another reaction altogether, may exist. Beside those counts, a second search from 29 new starts, with another learned potential, offered DFT no further path. The lowest product was also sought by a second search, from new starts.", "zero_point_terms": "They are harmonic, from the vibrations of 14 atoms at and around the reacting bonds, with all the others held."}, "known_errors": ["Against seven measured activation energies of eliminations from silanes, halodisilanes and germanes in the gas, r²SCAN+rVV10 with zero-point terms was off by 0.18 eV on average (8%), and missed our mark on the changes between like reactions (0.28 eV off, or about 100% of their mean size). On those molecules ωB97M-V (7%) and CCSD(T) (5%) met our marks. Taking SiF₂, SiCl₂, GeCl₂ or GeBr₂ out of a whole dimer on a perfect (100) terrace needed about twice the energy that their measured desorption temperatures imply (2.1 eV or 93% more, for an assumed prefactor of 10¹⁴ per second), which missed our mark, so a real face probably loses them by another route.", "In a random 44 steps with a whole barrier, a harder search from another seed moved that by a mean 0.04 eV (3%), and lowered no highest saddle by over 0.05 eV, but in two it found only a barrier 0.3 or 0.5 eV (5 or 48%) higher. Of eight with a partial or stray path, it lowered one by 1.05 eV (75% of those barriers' mean). Of 11 with no barrier, it gave a saddle in one. ", "Energies are electronic ones, extrapolated to no smearing, with no zero-point, thermal or entropy terms and no spin–orbit coupling. They hold for this slab and coverage, and the slab's size wasn't varied for this case."], "doubts": ["This takes an atom from a perfect terrace, and leaves its neighbour stranded beside the vacancy. On a real face that neighbour can move away, and atoms at steps and defects can leave first, which weren't calculated.", "The alloy is one random arrangement, with each layer half Ge and every dimer Si–Ge, whereas Ge gathers at a real face.", "Some of these results are doubtful; see the notes after them."], "reacting_bonds": {"mechanism_searched": "The reacting Ge atom takes F from a neighbour to which it's bonded, and parts from all three of its neighbours.", "site_and_mechanism": "with the two other neighbours drawn together", "bonds_to_form": ["Ge50–F77"], "bonds_to_break": ["Si53–F77", "Ge50–Si42", "Ge50–Si47", "Ge50–Si53"], "pairs_that_the_search_drew_together": ["Si42–Si47"]}, "outcome": "One saddle was found on the path. After that the atoms had to be dragged into the product's bonding, and fell out of it when they were let go, so the path's end is no minimum. The path's end lies 2.21 eV above the saddle, so the whole step needs more than its barrier. The step's largest rise is from the surface before the step to the products apart.", "values": [{"quantity": "barrier, for a part of the step", "definition": "The energy of the saddle less that of the surface before the step.", "eV": {"r²SCAN+rVV10": 1.96, "HSE06-D3(BJ)": 2.02, "rev-vdW-DF2": 1.61, "RPBE": 1.83}, "agreement": "The slab's 3 methods with dispersion span 0.41 eV, or 21% of r²SCAN+rVV10's value.", "zero_point_term_to_add_eV": {"r²SCAN+rVV10": -0.05}}, {"quantity": "largest rise, with further reactions", "definition": "Each method's own largest rise from one state to a later one, between the reactants and the products, among the states that it calculated. In r²SCAN+rVV10 it's from the surface before the step to the products apart. It isn't that of the equation as written, since other bonds have changed too (in the surface after the step, Ge45–Si53 and Ge46–Si53 parted).", "eV": {"r²SCAN+rVV10": 4.39, "HSE06-D3(BJ)": 4.46, "rev-vdW-DF2": 3.37, "RPBE": 2.82}, "agreement": "The slab's 3 methods with dispersion span 1.09 eV, or 25% of r²SCAN+rVV10's value.", "zero_point_term_to_add_eV": {"r²SCAN+rVV10": -0.11}}, {"quantity": "reaction energy, with further reactions", "definition": "The energy of the products apart less that of the surface before the step. It's negative where the step releases energy. The surface after is the lowest of 3 relaxed forms. It isn't that of the equation as written, since other bonds have changed too (in the surface after the step, Ge45–Si53 and Ge46–Si53 parted).", "eV": {"r²SCAN+rVV10": 4.39, "HSE06-D3(BJ)": 4.46, "rev-vdW-DF2": 3.37, "RPBE": 2.82}, "agreement": "The slab's 3 methods with dispersion agree on the sign, and span 1.09 eV, or 25% of r²SCAN+rVV10's value. RPBE, without dispersion, has the same sign as r²SCAN+rVV10.", "zero_point_term_to_add_eV": {"r²SCAN+rVV10": -0.11}}, {"quantity": "reaction energy to the lowest product found", "definition": "The same equation's energy, to the lowest product of a separate search over sites and conformers, which a learned potential proposed and DFT relaxed. No path to that product was calculated. This case's series take this value. Its route or site: directly. In it Si42 is bonded to Si37, Si34 and Si49; Si47 is bonded to Ge38, Ge39 and Si55; Si53 is bonded to Ge46 and Ge45.", "eV": {"r²SCAN+rVV10": 4.88, "HSE06-D3(BJ)": 4.89, "rev-vdW-DF2": 3.92, "RPBE": 3.44}, "agreement": "The slab's 3 methods with dispersion agree on the sign, and span 0.97 eV, or 20% of r²SCAN+rVV10's value. RPBE, without dispersion, has the same sign as r²SCAN+rVV10."}], "notes": ["Where two minima follow each other on the path, the saddle between them wasn't located. They can differ in conformation or in bonding.", "No rate is given, since the barrier or the vibrations that were calculated don't support one."], "states": {"about": "All of these are r²SCAN+rVV10's, unless a key names another method. An atom's number is its place in the cell, and a bonded neighbour is any atom within about 1.3 times the sum of the covalent radii, which at a saddle can be a mere contact. Energies count from the surface before the step, with any arriving gas far away. An imaginary wavenumber is from DFT's curvature along a direction that the optimiser's model gave, so its size is a lower limit. Bader's charges are left out where their basins were doubtful, and on a slab with covalent bonds between like atoms, where their signs can mislead. Löwdin's are on another scale, and are too positive by the electrons that their orbitals miss, as their mean shows. A slab's gap and edges are those of the whole thin slab at its k-points, surface states and underside included, so they aren't the material's own. Those points omit Γ, so they can overstate even the slab's gap, and serve only to compare states. Where a molecule has no bound empty level, its LUMO is a state of its box. The dipole is the whole cell's, and is positive where its positive end is on top.", "in_order": [{"state": "the surface before the step", "is": "a minimum", "energy_eV": 0.0, "lengths_Å": {"Ge50–F77": 3.38, "Si53–F77": 1.59, "Ge50–Si42": 2.41, "Ge50–Si47": 2.4, "Ge50–Si53": 2.46, "Si42–Si47": 3.96}, "bonded_neighbours_Å": {"Si42": "Si49 2.36, Si37 2.37, Si34 2.37, Ge50 2.41", "Si47": "Si55 2.35, Ge38 2.39, Ge39 2.40, Ge50 2.40", "Ge50": "F74 1.74, Si47 2.40, Si42 2.41, Si53 2.46", "Si53": "F77 1.59, Ge46 2.38, Ge45 2.39, Ge50 2.46", "F77": "Si53 1.59"}, "loewdin_charges_e": {"Si42": -0.03, "Si47": 0.03, "Ge50": 0.53, "Si53": 0.78, "F77": -0.44, "mean of all atoms": 0.04}, "gap_eV": {"r²SCAN+rVV10": 1.4, "HSE06-D3(BJ)": 1.82}, "band_edges_from_the_vacuum_eV": {"r²SCAN+rVV10": {"highest_filled": -7.02, "lowest_empty": -5.61}, "HSE06-D3(BJ)": {"highest_filled": -7.36, "lowest_empty": -5.54}}, "dipole_e_Å": -1.38}, {"state": "the path's start", "is": "a minimum", "energy_eV": 0.0, "lengths_Å": {"Ge50–F77": 3.38, "Si53–F77": 1.59, "Ge50–Si42": 2.41, "Ge50–Si47": 2.4, "Ge50–Si53": 2.46, "Si42–Si47": 3.96}}, {"state": "the saddle", "is": "a saddle", "energy_eV": 1.96, "lengths_Å": {"Ge50–F77": 3.77, "Si53–F77": 1.57, "Ge50–Si42": 2.51, "Ge50–Si47": 2.5, "Ge50–Si53": 3.81, "Si42–Si47": 3.7}, "angles_deg": {"Si53–F77–Ge50": 80, "Si42–Ge50–F77": 97, "Si47–Ge50–F77": 99, "Si53–Ge50–F77": 24}, "imaginary_wavenumber_per_cm": 76, "bonded_neighbours_Å": {"Si42": "Si37 2.35, Si49 2.35, Si34 2.37, Ge50 2.51", "Si47": "Si55 2.35, Ge38 2.38, Ge39 2.39, Ge50 2.50", "Ge50": "F74 1.84, Si47 2.50, Si42 2.51", "Si53": "F77 1.57, Ge46 2.33, Ge45 2.34", "F77": "Si53 1.57"}, "loewdin_charges_e": {"Si42": -0.06, "Si47": 0.01, "Ge50": 0.32, "Si53": 0.98, "F77": -0.4, "mean of all atoms": 0.04}, "gap_eV": {"r²SCAN+rVV10": 0.56, "HSE06-D3(BJ)": 0.97}, "dipole_e_Å": -1.21}, {"state": "intermediate 1", "is": "a minimum", "energy_eV": 1.87, "lengths_Å": {"Ge50–F77": 2.99, "Si53–F77": 1.59, "Ge50–Si42": 2.55, "Ge50–Si47": 2.54, "Ge50–Si53": 3.91, "Si42–Si47": 3.67}}, {"state": "the path's end", "is": "no minimum, but the point to which the atoms were dragged", "energy_eV": 4.18, "lengths_Å": {"Ge50–F77": 1.83, "Si53–F77": 2.38, "Ge50–Si42": 4.09, "Ge50–Si47": 3.59, "Ge50–Si53": 3.93, "Si42–Si47": 2.99}}, {"state": "the surface after the step", "is": "a minimum", "lengths_Å": {"Si42–Si47": 3.67}, "bonded_neighbours_Å": {"Si42": "Si49 2.36, Si34 2.37, Si53 2.37, Si37 2.40", "Si47": "Si53 2.35, Si55 2.35, Ge39 2.38, Ge38 2.44", "Si53": "Si47 2.35, Si42 2.37"}, "loewdin_charges_e": {"Si42": -0.03, "Si47": 0.02, "Si53": 0.13, "mean of all atoms": 0.04}, "gap_eV": {"r²SCAN+rVV10": 0.61, "HSE06-D3(BJ)": 0.95}, "band_edges_from_the_vacuum_eV": {"r²SCAN+rVV10": {"highest_filled": -6.65, "lowest_empty": -6.04}, "HSE06-D3(BJ)": {"highest_filled": -6.92, "lowest_empty": -5.97}}, "dipole_e_Å": -1.12, "other_bonds_since_the_reactants": "Si42–Si53, Ge45–Ge46 and Si47–Si53 formed, and Ge45–Si53 and Ge46–Si53 parted"}, {"state": "the leaving gas", "is": "a molecule of GeF₂", "lengths_Å": {"Ge50–F77": 1.74}, "bonded_neighbours_Å": {"Ge50": "F77 1.74, F74 1.74", "F77": "Ge50 1.74"}, "loewdin_charges_e": {"Ge50": 1.08, "F77": -0.47, "mean of all atoms": 0.05}, "homo_lumo_gap_eV": {"r²SCAN+rVV10": 4.84, "HSE06-D3(BJ)": 5.73}}]}, "structures": {"about": "Positions in Å of the reacting groups and the atoms that hold them, with the vacuum along +z. The minima and saddles are r²SCAN+rVV10's. The slab is periodic in its plane, so two bonded atoms may be printed a cell apart.", "the path's start": "Si34 5.54 8.31 12.61; Si37 8.28 5.54 12.38; Ge38 11.06 8.32 12.40; Ge39 8.34 11.06 12.61; Si42 6.96 6.85 13.84; Ge45 9.67 4.22 13.86; Ge46 12.37 6.95 13.94; Si47 9.77 9.64 13.92; Si49 6.04 5.10 15.12; Ge50 8.81 7.77 15.08; Si53 10.54 6.03 15.15; Si55 11.56 10.62 15.08; F74 8.31 8.19 16.69; F77 10.88 5.62 16.65", "the saddle": "Si34 5.55 8.29 12.63; Si37 8.28 5.60 12.40; Ge38 10.98 8.33 12.42; Ge39 8.36 11.06 12.62; Si42 7.05 6.95 13.88; Ge45 9.61 4.11 13.80; Ge46 12.47 7.02 13.89; Si47 9.66 9.57 13.97; Si49 6.05 5.19 15.07; Ge50 8.28 8.29 15.62; Si53 10.95 5.64 14.98; Si55 11.47 10.63 15.03; F74 6.97 9.57 15.51; F77 10.83 5.67 16.55", "the surface after the step": "Si34 5.53 8.31 12.60; Si37 8.37 5.58 12.41; Ge38 11.00 8.24 12.42; Ge39 8.33 11.09 12.58; Si42 7.04 6.99 13.84; Ge45 9.99 4.50 13.87; Ge46 12.05 6.61 13.93; Si47 9.63 9.60 13.91; Si49 6.14 5.19 15.07; Si53 8.96 7.67 15.06; Si55 11.48 10.53 15.02"}, "notes_on_the_results": {"doubts": ["By the surface after the step, Ge45–Si53 and Ge46–Si53 parted too. The equation doesn't show that, and the energies include it."]}, "run_times": ["r²SCAN+rVV10 relaxation, with the learned potential PET-MAD choosing the steps, 7 runs (77 to 80 atoms): 42 to 507 s each on 16 vCPUs (AMD EPYC, Intel Xeon).", "r²SCAN+rVV10 single point, with a search for lower electronic states, 12 runs (77 to 80 atoms): 64 to 641 s each on 16 vCPUs (AMD EPYC, Intel Xeon, Intel Xeon 6975P-C).", "search for the step's paths with the learned potential PET-MAD and D3(BJ) (80 atoms): 3,154 s on 16 vCPUs (AMD EPYC).", "starts for a second search with the learned potential PET-MAD and D3(BJ) (80 atoms): 204 s on 8 vCPUs (Intel Xeon).", "searches for saddles and their ends with a learned potential, and not DFT (80 atoms): 67 s on one shared H100.", "r²SCAN+rVV10 search for saddles and their ends in the DFT code, with the learned potential PET-MAD choosing the steps (80 atoms): 10,968 s on 16 vCPUs (Intel Xeon).", "search for the lowest product with the learned potential PET-MAD and D3(BJ) (80 atoms): 132 s on 16 vCPUs (AMD EPYC).", "first guesses at the step's saddles with the learned potential PET-MAD and D3(BJ) (80 atoms): 289 s on 16 vCPUs (AMD EPYC).", "relaxations with a learned potential, and not DFT (77 atoms): 5 s on one shared H100.", "checks of the proposed structures with the learned potential PET-MAD and D3(BJ) (80 atoms): 31 s on 8 vCPUs (AMD EPYC).", "r²SCAN+rVV10 relaxation of a molecule in the DFT code, with the learned potential PET-MAD choosing the steps (3 atoms): 55 s on 8 vCPUs (Intel Xeon).", "r²SCAN+rVV10 single point of a molecule in the DFT code, with a search for lower electronic states (3 atoms): 59 s on 8 vCPUs (Intel Xeon).", "rev-vdW-DF2 single point, with a search for lower electronic states, 2 runs (77 to 80 atoms): 61 to 102 s each on 16 vCPUs (AMD EPYC).", "RPBE single point, with a search for lower electronic states, 2 runs (77 to 80 atoms): 67 to 284 s each on 16 vCPUs (AMD EPYC, Intel Xeon).", "HSE06-D3(BJ) single point, with a search for lower electronic states (77 atoms): 1,509 s on 16 vCPUs (Intel Xeon).", "rev-vdW-DF2 single point of a molecule in the DFT code, with a search for lower electronic states (3 atoms): 14 s on 8 vCPUs (AMD EPYC).", "RPBE single point of a molecule in the DFT code, with a search for lower electronic states (3 atoms): 8 s on 8 vCPUs (AMD EPYC).", "HSE06-D3(BJ) single point of a molecule in the DFT code, with a search for lower electronic states (3 atoms): 15 s on 8 vCPUs (AMD EPYC).", "HSE06-D3(BJ) single point, with a search for lower electronic states (80 atoms): 24 s on one H200.", "rev-vdW-DF2 single points on 2 structures in the DFT code, with a search for lower electronic states (80 atoms): 158 s on 16 vCPUs (AMD EPYC).", "RPBE single points on 2 structures in the DFT code, with a search for lower electronic states (80 atoms): 216 s on 16 vCPUs (Intel Xeon 6975P-C).", "HSE06-D3(BJ) single points on 2 structures in the DFT code, with a search for lower electronic states (80 atoms): 1,694 s on 16 vCPUs (AMD EPYC).", "r²SCAN+rVV10 force constants by finite differences in the DFT code, 3 runs (77 to 80 atoms): 1,446 to 1,973 s each on 16 vCPUs (Intel Xeon, Intel Xeon 6975P-C).", "r²SCAN+rVV10 force constants by finite differences in the DFT code (3 atoms): 79 s on 8 vCPUs (Intel Xeon)."]}